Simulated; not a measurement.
{"molecule": "ScCl2(NMe2)", "what": "How dichloro(dimethylamido)scandium ionises, takes up an electron and breaks into ions, in the gas", "formula": "C2H6Cl2NSc", "ligands": {"NMe2": "dimethylamido"}, "about": "Each species is calculated as one molecule in vacuum, in its lowest form found. Molecules are chosen to fill series, and some have never been made.", "series": ["The ions of MCl2(NMe2), in the gas", "The ions of ScCl2X, in the gas", "The ions of ScCl₃₋ₙ(NMe2)ₙ, in the gas", "Ions by the loss of Cl from MCl2(NMe2), in the gas", "Ions by the loss of Cl from ScCl2X, in the gas", "Ions by the loss of NMe2 from MCl2(NMe2), in the gas", "Ions by the loss of X from ScCl2X, in the gas"], "method": {"program": "PySCF 2.15.1, with density fitting. Our own code converges most of its orbitals, by direct minimisation, moves the atoms, and does some of its sums in a faster order.", "structures": "Relaxed in ωB97X-D3(BJ) and def2-TZVP (def2-SVP on C and H past 12 atoms), with core potentials beyond Kr, and with diffuse s and p functions for an anion. Differences of its forces gave the harmonic vibrations. Hirshfeld's charges and spins rest on spherical, spin-restricted Hartree–Fock atoms in their ground configurations, with fractional fillings.", "search": "A neutral's shapes, conformers and spins were searched with the learned potential OrbMol-v2, and then with DFT. Each ion was relaxed in its likely spins, first in def2-SVP, from the neutral's structure, from forms that the potential proposed and, with up to 8 atoms, from stretched and bent ones. NMe2⁺ also started with a hydrogen moved on to the radical's N, O or S. An ion is given in the lowest form that any start reached, even if its bonds changed. Other isomers weren't searched for, and may lie lower.", "energies": "Differences of single points on those structures, with all electrons and scalar relativity (X2C), in x2c-TZVPPall with diffuse s, p and d functions (on H, x2c-TZVPall with a diffuse s). Each electronic state is the lowest found in ωB97X-D3(BJ), and the other methods start from it. Open shells are unrestricted, and so is a singlet where that was found to lower it. The main method is ωB97M-V, whose VV10 term is added after convergence, and B2GP-PLYP is a double hybrid. Each species has the spin that is lowest in ωB97M-V, unless all three other functionals put another lower. PBE0, and r²SCAN more so, tend to spread a hole or an extra electron too widely, which makes such ions too stable. An anion counts only if it holds its electron, in ωB97M-V and at its own structure, since the energy of one that doesn't depends on the basis.", "CCSD(T)": "On BHandHLYP's determinant of the same state, in x2c-QZVPPall with diffuse s to f functions (on H, x2c-TZVPPall with diffuse s and p). The empty orbitals are cut to the natural ones with fillings over about 10⁻⁴, and MP2 adds the rest. The valence is correlated, with the outer core of groups 1 to 12 and the filled d shell of groups 13 and 14. It isn't extrapolated to a complete basis.", "shared_terms": "Every method's value includes the same spin–orbit shift, from two-component X2C with Boettger's screening, in a split-valence basis, with 30% exact and 70% non-collinear Slater exchange, whose spin part is scaled where a transition metal's spin would otherwise change. In tests that scaling itself lowered a state by up to 0.14 eV (2% of an ionisation energy), and which states had it isn't recorded. The shift can also miss much of a degenerate level's lowering, which matters most in small radicals of heavy metals. Adiabatic values and thresholds are for 0 K, with the same unscaled zero-point energies. Vertical ones have none. An affinity is positive where the anion lies below the neutral.", "neutrals_whose_search_was_refined_in_PBE0-D3(BJ)_in_dft": ["ScCl2(NMe2)", "ScCl2", "NMe2"]}, "checks_against_measurements": ["On 24 measured vertical ionisation energies of transition metals' compounds (d⁰ and d¹⁰ halides and oxides, metallocenes and two carbonyls), ωB97M-V is off by a mean of 0.22 eV (2.3%), which passes the limit of 5% that was set beforehand, as do its trends. It had no case like this one, so this counts as unchecked.", "On 23 measured adiabatic ionisation energies of transition metals' compounds (small oxides, carbonyls, Cp compounds and three monofluorides), ωB97M-V is off by a mean of 0.22 eV (2.9%), which passes the limit of 5% that was set beforehand, as do its trends. It had no case like this one, so this counts as unchecked.", "On 36 measured adiabatic electron affinities of transition metals' compounds (mostly oxides and carbonyls, with only two halides), ωB97M-V is off by a mean of 0.20 eV (9.8%), which passes the limit of 12% that was set beforehand, as do its trends. It had no case like this one, so this counts as unchecked.", "On 14 measured vertical detachment energies (two thirds of them of metal halides' closed-shell anions), ωB97M-V is off by a mean of 0.13 eV (2.7%), but that is too few to judge. It gave no value for 1 more. Its mean signed error is -2.0%, and its largest is 0.22 eV. Its differences between related molecules are 17% off, and 5 of the 5 that are clearly not zero have the right sign. The other methods' mean errors are PBE0-D3(BJ) 11.1% on 14, r²SCAN-D4 15.0% on 14, B2GP-PLYP-D3(BJ) 5.4% on 14, CCSD(T) 1.2% on 14.", "On 16 measured thresholds of dissociative ionisation (of halomethanes, three hydrides and three carbonyls), ωB97M-V is off by a mean of 0.25 eV (2.1%), which passes the limit of 3% that was set beforehand, as do its trends. It had no case like this one, so this counts as unchecked.", "Vertical affinities and the other thresholds have no check of their own."], "check_of_the_search": "120 of these molecules, of up to 25 atoms, were drawn at random and calculated again from other starts, with twice the search. Of 63 main-group ones, 59 kept their ionisation energies and adiabatic affinity within 0.05 eV (about 0.5% of an ionisation energy), and in 1 a value changed by over 0.2 eV or only one search found the ion. Of 57 with a transition metal, 54 kept their ionisation energies and adiabatic affinity within 0.05 eV (about 0.5% of an ionisation energy), and in none a value changed by over 0.2 eV or only one search found the ion.", "check_in_a_second_code": "Psi4 1.11 repeated ωB97M-V's single points for 56 small molecules drawn at random, from its own first guess and with no search for the electronic state. Of 99 adiabatic ionisation energies and affinities, 88 agree within 0.02 eV (about 0.2% of an ionisation energy, or 1% of an affinity), and 9 differ by over 0.1 eV. In 8 of those Psi4's total energies are the higher, as they would be if it stopped in a higher state. The median difference is 0.3 meV. ", "doubts": ["Some of these results are doubtful; see the notes after them."], "ionisation": {"vertical_ionisation_energy": {"eV": {"ωB97M-V": 8.86, "PBE0-D3(BJ)": 8.74, "r²SCAN-D4": 8.67, "B2GP-PLYP-D3(BJ)": 8.91, "CCSD(T)": 8.99}, "agreement": "They agree on its sign, and span 0.32 eV (4% of ωB97M-V's).", "of_which_eV": {"spin–orbit": 0.0}}, "adiabatic_ionisation_energy": {"eV": {"ωB97M-V": 8.24, "PBE0-D3(BJ)": 8.12, "r²SCAN-D4": 8.04, "B2GP-PLYP-D3(BJ)": 8.28, "CCSD(T)": 8.35}, "agreement": "They agree on its sign, and span 0.31 eV (4% of ωB97M-V's).", "of_which_eV": {"zero-point": -0.05, "spin–orbit": 0.0}}, "the_ion's_relaxation_from_the_neutral's_structure_in_ωB97M-V_eV": -0.58, "the_orbital_that_is_emptied_in_ωB97M-V": {"percent_on": {"N 2p": 66, "H 1s": 17, "Sc 3d": 10}, "rms_radius_Å": 1.5, "without_that_electron_it_is_a": "doublet"}}, "attachment": {"vertical_electron_affinity": {"eV": {"ωB97M-V": 0.84, "PBE0-D3(BJ)": 0.89, "r²SCAN-D4": 0.91, "B2GP-PLYP-D3(BJ)": 0.79, "CCSD(T)": 0.81}, "agreement": "They agree on its sign, and span 0.12 eV (14% of ωB97M-V's).", "of_which_eV": {"spin–orbit": 0.0}}, "adiabatic_electron_affinity": {"eV": {"ωB97M-V": 1.13, "PBE0-D3(BJ)": 1.12, "r²SCAN-D4": 1.14, "B2GP-PLYP-D3(BJ)": 1.01, "CCSD(T)": 1.02}, "agreement": "They agree on its sign, and span 0.13 eV (12% of ωB97M-V's).", "of_which_eV": {"zero-point": 0.06, "spin–orbit": 0.0}}, "anion's_vertical_detachment_energy": {"eV": {"ωB97M-V": 1.32, "PBE0-D3(BJ)": 1.32, "r²SCAN-D4": 1.29, "B2GP-PLYP-D3(BJ)": 1.19, "CCSD(T)": 1.21}, "agreement": "They agree on its sign, and span 0.13 eV (10% of ωB97M-V's).", "of_which_eV": {"spin–orbit": 0.0}}, "the_ion's_relaxation_from_the_neutral's_structure_in_ωB97M-V_eV": -0.24, "the_extra_electron's_orbital_in_the_relaxed_anion_in_ωB97M-V": {"percent_on": {"Sc 3d": 57, "Sc 4s": 28, "beyond the free atoms' filled and partly filled shells": 14}, "rms_radius_Å": 1.8, "without_that_electron_it_is_a": "singlet"}}, "breaking": {"a_threshold_is": "The least energy that an electron has to bring, for two parts at rest in their lowest forms. An ion can appear later than that, since no barrier or rate of breaking is calculated, and attachment happens only at the molecule's resonances, which aren't calculated either. A negative threshold means that the step gives out energy. To break a bond into neutrals or an ion pair, an electron usually has to excite the molecule first, which can take several eV more than the energy given. Only the breaks that are listed were calculated, and another, such as one within a ligand or the loss of H2 or HX, may need less.", "breaks": [{"parts": [{"species": "ScCl(NMe2)", "name": "chloro(dimethylamido)scandium", "spins": {"ScCl(NMe2)": "doublet", "ScCl(NMe2)⁺": "singlet", "ScCl(NMe2)⁻": "singlet"}, "in_ωB97M-V_eV": {"adiabatic ionisation energy": 6.01, "adiabatic electron affinity": 0.93}}, {"species": "Cl", "name": "chlorine atom", "spins": {"Cl": "doublet", "Cl⁺": "triplet", "Cl⁻": "singlet"}, "in_ωB97M-V_eV": {"adiabatic ionisation energy": 12.99, "adiabatic electron affinity": 3.59}}], "thresholds": [{"bond dissociation energy at 0 K": "ScCl2(NMe2) → ScCl(NMe2) + Cl", "eV": {"ωB97M-V": 5.39, "PBE0-D3(BJ)": 5.32, "r²SCAN-D4": 5.42, "B2GP-PLYP-D3(BJ)": 5.41, "CCSD(T)": 5.44}, "agreement": "They agree on its sign, and span 0.12 eV (2% of ωB97M-V's).", "of_which_eV": {"zero-point": -0.06, "spin–orbit": -0.04}}, {"dissociative ionisation": "e⁻ + ScCl2(NMe2) → ScCl(NMe2)⁺ + Cl + 2 e⁻", "eV": {"ωB97M-V": 11.4, "PBE0-D3(BJ)": 11.32, "r²SCAN-D4": 11.32, "B2GP-PLYP-D3(BJ)": 11.42, "CCSD(T)": 11.48}, "agreement": "They agree on its sign, and span 0.16 eV (1% of ωB97M-V's).", "of_which_eV": {"zero-point": -0.03, "spin–orbit": -0.04}, "dissociation_energy_of_ScCl2(NMe2)⁺_into_these_in_ωB97M-V_eV": 3.16}, {"dissociative ionisation": "e⁻ + ScCl2(NMe2) → ScCl(NMe2) + Cl⁺ + 2 e⁻", "eV": {"ωB97M-V": 18.37, "PBE0-D3(BJ)": 18.29, "r²SCAN-D4": 18.45, "B2GP-PLYP-D3(BJ)": 18.3, "CCSD(T)": 18.34}, "agreement": "They agree on its sign, and span 0.16 eV (1% of ωB97M-V's).", "of_which_eV": {"zero-point": -0.06, "spin–orbit": -0.01}, "dissociation_energy_of_ScCl2(NMe2)⁺_into_these_in_ωB97M-V_eV": 10.14}, {"dissociative attachment": "e⁻ + ScCl2(NMe2) → ScCl(NMe2)⁻ + Cl", "eV": {"ωB97M-V": 4.46, "PBE0-D3(BJ)": 4.53, "r²SCAN-D4": 4.53, "B2GP-PLYP-D3(BJ)": 4.52, "CCSD(T)": 4.39}, "agreement": "They agree on its sign, and span 0.14 eV (3% of ωB97M-V's).", "of_which_eV": {"zero-point": -0.09, "spin–orbit": -0.04}, "dissociation_energy_of_ScCl2(NMe2)⁻_into_these_in_ωB97M-V_eV": 5.59}, {"dissociative attachment": "e⁻ + ScCl2(NMe2) → ScCl(NMe2) + Cl⁻", "eV": {"ωB97M-V": 1.8, "PBE0-D3(BJ)": 1.8, "r²SCAN-D4": 1.85, "B2GP-PLYP-D3(BJ)": 1.9, "CCSD(T)": 1.91}, "agreement": "They agree on its sign, and span 0.11 eV (6% of ωB97M-V's).", "of_which_eV": {"zero-point": -0.06, "spin–orbit": 0.0}, "dissociation_energy_of_ScCl2(NMe2)⁻_into_these_in_ωB97M-V_eV": 2.94}, {"ion pair": "e⁻ + ScCl2(NMe2) → ScCl(NMe2)⁺ + Cl⁻ + e⁻", "eV": {"ωB97M-V": 7.81, "PBE0-D3(BJ)": 7.8, "r²SCAN-D4": 7.75, "B2GP-PLYP-D3(BJ)": 7.91, "CCSD(T)": 7.95}, "agreement": "They agree on its sign, and span 0.20 eV (3% of ωB97M-V's).", "of_which_eV": {"zero-point": -0.03, "spin–orbit": 0.0}}]}, {"parts": [{"species": "ScCl2", "name": "scandium dichloride", "spins": {"ScCl2": "doublet", "ScCl2⁺": "singlet", "ScCl2⁻": "singlet"}, "in_ωB97M-V_eV": {"adiabatic ionisation energy": 7.17, "adiabatic electron affinity": 1.57}}, {"species": "NMe2", "name": "dimethylaminyl radical", "spins": {"NMe2": "doublet", "NMe2⁺": "singlet", "NMe2⁻": "singlet"}, "in_ωB97M-V_eV": {"adiabatic ionisation energy, to NMe2⁺ (rearranged)": 5.76, "adiabatic electron affinity": 0.47}, "notes": ["NMe2⁺ has 1 stretched or broken C–H bond (1.97 Å) and 1 new N–H contact at a bonding distance (1.02 Å).", "In the search's def2-SVP, the lowest form with the neutral's bonds is a triplet 3.2 eV higher, which may not be a minimum."]}], "thresholds": [{"bond dissociation energy at 0 K": "ScCl2(NMe2) → ScCl2 + NMe2", "eV": {"ωB97M-V": 3.82, "PBE0-D3(BJ)": 3.88, "r²SCAN-D4": 3.82, "B2GP-PLYP-D3(BJ)": 4.12, "CCSD(T)": 4.32}, "agreement": "They agree on its sign, and span 0.50 eV (13% of ωB97M-V's).", "of_which_eV": {"zero-point": -0.13, "spin–orbit": 0.0}}, {"dissociative ionisation": "e⁻ + ScCl2(NMe2) → ScCl2⁺ + NMe2 + 2 e⁻", "eV": {"ωB97M-V": 10.99, "PBE0-D3(BJ)": 10.89, "r²SCAN-D4": 10.76, "B2GP-PLYP-D3(BJ)": 11.13, "CCSD(T)": 11.24}, "agreement": "They agree on its sign, and span 0.48 eV (4% of ωB97M-V's).", "of_which_eV": {"zero-point": -0.11, "spin–orbit": 0.0}, "dissociation_energy_of_ScCl2(NMe2)⁺_into_these_in_ωB97M-V_eV": 2.75}, {"dissociative ionisation": "e⁻ + ScCl2(NMe2) → ScCl2 + NMe2⁺ (rearranged) + 2 e⁻", "eV": {"ωB97M-V": 9.57, "PBE0-D3(BJ)": 9.77, "r²SCAN-D4": 9.81, "B2GP-PLYP-D3(BJ)": 9.85, "CCSD(T)": 10.05}, "agreement": "They agree on its sign, and span 0.48 eV (5% of ωB97M-V's).", "of_which_eV": {"zero-point": 0.02, "spin–orbit": 0.0}, "dissociation_energy_of_ScCl2(NMe2)⁺_into_these_in_ωB97M-V_eV": 1.34}, {"dissociative attachment": "e⁻ + ScCl2(NMe2) → ScCl2⁻ + NMe2", "eV": {"ωB97M-V": 2.25, "PBE0-D3(BJ)": 2.38, "r²SCAN-D4": 2.38, "B2GP-PLYP-D3(BJ)": 2.49, "CCSD(T)": 2.56}, "agreement": "They agree on its sign, and span 0.31 eV (14% of ωB97M-V's).", "of_which_eV": {"zero-point": -0.14, "spin–orbit": 0.0}, "dissociation_energy_of_ScCl2(NMe2)⁻_into_these_in_ωB97M-V_eV": 3.38}, {"dissociative attachment": "e⁻ + ScCl2(NMe2) → ScCl2 + NMe2⁻", "eV": {"ωB97M-V": 3.35, "PBE0-D3(BJ)": 3.48, "r²SCAN-D4": 3.42, "B2GP-PLYP-D3(BJ)": 3.66, "CCSD(T)": 3.81}, "agreement": "They agree on its sign, and span 0.46 eV (14% of ωB97M-V's).", "of_which_eV": {"zero-point": -0.21, "spin–orbit": 0.0}, "dissociation_energy_of_ScCl2(NMe2)⁻_into_these_in_ωB97M-V_eV": 4.49}, {"ion pair": "e⁻ + ScCl2(NMe2) → ScCl2⁻ + NMe2⁺ (rearranged) + e⁻", "eV": {"ωB97M-V": 8.01, "PBE0-D3(BJ)": 8.27, "r²SCAN-D4": 8.37, "B2GP-PLYP-D3(BJ)": 8.22, "CCSD(T)": 8.29}, "agreement": "They agree on its sign, and span 0.36 eV (4% of ωB97M-V's).", "of_which_eV": {"zero-point": 0.01, "spin–orbit": 0.0}}]}], "notes": ["In ωB97M-V the lowest dissociative ionisation here is e⁻ + ScCl2(NMe2) → ScCl2 + NMe2⁺ (rearranged) + 2 e⁻, at 9.57 eV. It's the lowest in the other methods too.", "Of the thresholds given, the lowest whose ion keeps its own bonds is e⁻ + ScCl2(NMe2) → ScCl2⁺ + NMe2 + 2 e⁻, at 10.99 eV.", "In ωB97M-V the lowest dissociative attachment here is e⁻ + ScCl2(NMe2) → ScCl(NMe2) + Cl⁻, at 1.80 eV. It's the lowest in the other methods too."]}, "structures": [{"species": "ScCl2(NMe2)", "spin": "singlet", "in_ωB97X-D3(BJ)": {"parts": [{"part": "Sc", "count": 1, "Hirshfeld_charge_e": 0.69}, {"part": "Cl", "count": 2, "distances_Å": {"Sc–Cl": 2.312}, "Hirshfeld_charge_e": -0.28}, {"part": "NMe2", "count": 1, "distances_Å": {"Sc–N": 1.93}, "Hirshfeld_charge_e": -0.13}], "angles_degrees": {"Cl–Sc–Cl": [127], "Cl–Sc–N": [116]}, "zero_point_energy_eV": 2.304, "atoms_Å": "Sc 0.000 0.000 0.000; Cl 1.541 0.530 -1.640; Cl -0.366 1.122 1.989; C -1.021 -2.363 -1.530; N -1.098 -1.554 -0.323; C -2.093 -2.045 0.617; H -0.753 -3.401 -1.294; H -1.983 -2.377 -2.059; H -0.265 -1.965 -2.212; H -2.124 -1.414 1.509; H -3.095 -2.048 0.168; H -1.865 -3.071 0.934"}}, {"species": "ScCl2(NMe2)⁺", "spin": "doublet", "⟨S²⟩_in_ωB97M-V": 0.75, "starts_relaxed": {"by the learned potential": 22, "by DFT": 2}, "in_ωB97X-D3(BJ)": {"parts": [{"part": "Sc", "count": 1, "Hirshfeld_charge_e": 0.85, "Hirshfeld_spin": 0.05}, {"part": "Cl", "count": 2, "distances_Å": {"Sc–Cl": 2.225}, "Hirshfeld_charge_e": -0.15, "Hirshfeld_spin": 0.0}, {"part": "NMe2", "count": 1, "distances_Å": {"Sc–N": 2.178}, "Hirshfeld_charge_e": 0.44, "Hirshfeld_spin": 0.95}], "angles_degrees": {"Cl–Sc–Cl": [124], "Cl–Sc–N": [109, 110]}, "zero_point_energy_eV": 2.257, "atoms_Å": "Sc 0.000 0.000 0.000; Cl 1.743 0.200 -1.370; Cl -0.026 0.691 2.116; C -0.498 -2.933 -1.174; N -0.776 -2.033 -0.083; C -1.515 -2.605 1.014; H -0.104 -3.881 -0.788; H -1.442 -3.168 -1.687; H 0.203 -2.493 -1.882; H -1.935 -1.830 1.655; H -2.294 -3.285 0.653; H -0.814 -3.201 1.618"}}, {"species": "ScCl2(NMe2)⁻", "spin": "doublet", "⟨S²⟩_in_ωB97M-V": 0.75, "starts_relaxed": {"by the learned potential": 22, "by DFT": 2}, "in_ωB97X-D3(BJ)": {"parts": [{"part": "Sc", "count": 1, "Hirshfeld_charge_e": 0.22, "Hirshfeld_spin": 0.93}, {"part": "Cl", "count": 2, "distances_Å": {"Sc–Cl": 2.419}, "Hirshfeld_charge_e": -0.41, "Hirshfeld_spin": 0.02}, {"part": "NMe2", "count": 1, "distances_Å": {"Sc–N": 2.041}, "Hirshfeld_charge_e": -0.4, "Hirshfeld_spin": 0.03}], "angles_degrees": {"Cl–Sc–Cl": [128], "Cl–Sc–N": [116]}, "zero_point_energy_eV": 2.246, "atoms_Å": "Sc 0.000 0.000 0.000; Cl 1.626 0.533 -1.710; Cl -0.418 1.176 2.072; C -1.106 -2.447 -1.536; N -1.162 -1.642 -0.345; C -2.142 -2.139 0.584; H -0.840 -3.501 -1.322; H -2.073 -2.472 -2.075; H -0.355 -2.056 -2.230; H -2.171 -1.514 1.483; H -3.163 -2.148 0.156; H -1.929 -3.176 0.909"}}], "notes_on_the_results": {"doubts": ["ωB97M-V is 0.50 eV from CCSD(T) for ScCl2(NMe2) → ScCl2 + NMe2 (and over 0.35 eV for 2 more thresholds), so the main value is unsure.", "In the reference determinant of CCSD(T), ScCl(NMe2)⁻ is a mixture of spins (⟨S²⟩ is 0.49, against 0.00 for a pure singlet), which makes CCSD(T) less sure.", "In the reference determinant of CCSD(T), ScCl2⁻ is a mixture of spins (⟨S²⟩ is 0.34, against 0.00 for a pure singlet), which makes CCSD(T) less sure."]}, "run_times": ["ωB97X-D3(BJ) relaxations of a neutral species, with its vibrations, and its single points in four functionals and with spin–orbit coupling, and its ions at that structure, its Hartree–Fock orbitals and its dipole in small fields, in PySCF (12 atoms): 1,034 s on 8 vCPUs (AMD EPYC).", "CCSD(T) in a quadruple-zeta basis, in PySCF, 12 runs (11 to 12 atoms): 251 to 9,168 s each on 16 vCPUs (AMD EPYC, Intel Xeon).", "search over the ions' shapes, conformers and spins, with the learned potential OrbMol-v2, 4 runs (3 to 12 atoms): 20 to 78 s each on 4 vCPUs (AMD EPYC).", "ωB97X-D3(BJ) relaxations of a cation, with its vibrations, and its single points in four functionals and with spin–orbit coupling, in PySCF (12 atoms): 1,407 s on 8 vCPUs (AMD EPYC).", "ωB97X-D3(BJ) relaxations of an anion, with its vibrations, and its single points in four functionals and with spin–orbit coupling, in PySCF (12 atoms): 1,386 s on 8 vCPUs (AMD EPYC).", "search over shapes, conformers and spins, with the learned potential OrbMol-v2 (11 atoms): 33 s on 4 vCPUs (AMD EPYC).", "ωB97X-D3(BJ) relaxations of a neutral species, with its vibrations, and its single points in four functionals and with spin–orbit coupling, and its ions at that structure, its Hartree–Fock orbitals and its dipole in small fields, in PySCF, 4 runs (1 to 11 atoms): 20 to 2,189 s each on 4 vCPUs (AMD EPYC, Intel Xeon).", "ωB97X-D3(BJ) relaxations of a cation, with its vibrations, and its single points in four functionals and with spin–orbit coupling, in PySCF, 4 runs (1 to 11 atoms): 14 to 782 s each on 4 vCPUs (AMD EPYC, Intel Xeon).", "ωB97X-D3(BJ) relaxations of an anion, with its vibrations, and its single points in four functionals and with spin–orbit coupling, in PySCF, 4 runs (1 to 11 atoms): 13 to 2,101 s each on 4 vCPUs (AMD EPYC).", "CCSD(T) in a quadruple-zeta basis, in PySCF, 6 runs (1 to 9 atoms): 6 to 250 s each on 4 vCPUs (AMD EPYC, Intel Xeon).", "CCSD(T) in a quadruple-zeta basis, in PySCF, 3 runs (3 atoms): 49 to 475 s each on 8 vCPUs (AMD EPYC)."]}